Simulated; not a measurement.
{"formula": "HgZn2NpO6", "space_group": "P-1", "property": "effective masses", "method": {"name": "r²SCAN without spin–orbit coupling or phonons, as the bare bands' conductivity masses, averaged over each edge's carriers at 300 K", "program": "The DFT code and BoltzTraP2 26.3.1"}, "notes": ["A carrier's mass is the harmonic mean over directions.", "The distance to the next band is the least at one k-point, among the states within 0.1 eV of the edge.", "The moments are held in their order, which a real crystal may have lost at 300 K. Another order, even of nearly the same energy, can halve or double a heavy mass.", "Values are capped at 50 mₑ. A heavier mass is only rough, and the interpolation's noise can make it far too light.", "In reality an actinide's 5f bands are much changed by spin–orbit coupling and by correlation, which are left out, so the figures for any edge that is made of them are only a rough guide.", "The remaining notes are on the crystal's structure and ground state.", "A partly filled 5f shell has several states in r²SCAN, and a calculation can end in one that is up to 0.1 eV per atom above the lowest, with another gap and another ranking of the magnetic orders.", "The ground state's moments on neptunium are the spins alone, without the orbital moments that spin–orbit coupling brings. The real moments on neptunium, and their order, may be quite different, or they may vanish.", "r²SCAN puts the filled 5f levels of neptunium too high and the empty ones too low, so the real gap may be much wider than r²SCAN's, as it was by 1.5 to 2 eV in our tests of three dioxides.", "With spin–orbit coupling a gap in r²SCAN is usually too narrow, so it needn't be nearer the real one than the gap without.", "r²SCAN can choose the wrong magnetic order, or give one to a crystal that really has none."], "caution": "Some of these results are doubtful; see the notes after them.", "values": {"electron_mass_mₑ": 4.1, "electron_masses_by_direction_mₑ": {"at 2° from [101]": 1.7, "at 6° from [10−1]": 9.5, "at 5° from the normal to the ac plane": 32}, "electron_density_of_states_mass_mₑ": 4.8, "effective_density_of_conduction_states_at_300_K_per_cm3": 2.6e+20, "distance_to_the_next_conduction_band_of_its_spin_eV": 0.08, "hole_mass_mₑ": "over 50", "hole_masses_by_direction_mₑ": {"along a": "over 50", "at 6° from c": "over 50", "normal to the ac plane": "over 50"}, "hole_density_of_states_mass_mₑ": 38, "effective_density_of_valence_states_at_300_K_per_cm3": 5.8e+21, "distance_to_the_next_valence_band_of_its_spin_eV": 0.44}, "structure": {"cell": {"a": 5.533, "b": 5.758, "c": 5.817, "alpha": 118.57, "beta": 97.33, "gamma": 108.33}, "sites": [["Hg", "1a", 0, 0, 0], ["Zn", "2i", 0.1691, 0.4958, 0.7159], ["Np", "1f", 0.5, 0, 0.5], ["O", "2i", 0.2268, 0.6349, 0.4661], ["O", "2i", 0.2384, 0.8304, 0.078], ["O", "2i", 0.3016, 0.2182, 0.6774]], "relaxed_in": "r²SCAN", "starting_structure": "a calculated one from the Alexandria database"}, "ground_state": {"method": "r²SCAN", "program": "dft", "energy_above_hull_meV_per_atom": 24, "magnetic_order": "antiferromagnetic"}, "notes_on_the_results": {"notes": ["Holes: 1200 mₑ along a, 8300 at 6° from c and 66000 normal to the ac plane, with a harmonic mean of 3000. Their density-of-states mass, with all bands and valleys, is 37.8 mₑ. At the edge's own wavevector, the next band of its spin lies 0.55 eV lower. Among the states within 0.1 eV of the edge, that vertical distance falls to about 0.44 eV.", "The gap of these bands, 1.89 eV, is well under HSE06's, 3.62, so their edges may be other states than the real ones, or have other shapes.", "The magnetic cell is twice as large as the crystal's primitive cell. That folds the bands, so the next band can be the same one, brought from another wavevector."], "on_the_method": {"known_error": "We have no test on magnets or on bands as narrow as its electrons' and holes', whose masses depend strongly on the functional, and whose real carriers often hop as small polarons."}}, "run_times": {"this_property": ["r²SCAN single point with band energies, 5 runs (20 atoms, 147 k-points, spin-polarised): from 83 s (bands at 1 k-point) to 3.1 min (bands at 320 k-points) on 16 vCPUs (Intel Xeon), summing to 12 min.", "BoltzTraP2, band interpolation and Boltzmann transport (20 atoms, 14 bands, 358 irreducible k-points): 6 s on 4 vCPUs (Intel Xeon).", "Together these used 3.1 vCPU-hours."]}}